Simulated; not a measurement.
{"formula": "C5H4ClNO2", "space_group": "P2_1/c", "property": "Bader charges", "method": {"name": "r²SCAN+rVV10, with Bader's analysis of the density", "program": "our DFT code", "known_error": "In our tests on over 100 crystals, our DFT code's and VASP's mean charges of an element differed by 0.01 e in the median, and by about 0.3 e at most, in perchlorates, where our DFT code's match a calculation with all the electrons."}, "notes": ["Sites are numbered by element in the order of the structure's list, and are given only where an element's atoms differ by 0.05 e or more.", "A Bader charge is not an oxidation state: in a salt it's usually smaller, and in an alloy it also counts how the atoms share the space.", "Our own script averages the atoms' charges, and gives any maximum of the density on a bond between two like atoms of a non-metal or metalloid to those atoms.", "The remaining notes are on the crystal's structure and ground state.", "In a crystal of molecules, the gap in r²SCAN+rVV10 was typically 35 to 45% narrower than by G₀W₀ in our tests."], "values": {"mean_charges_e": {"C": 0.35, "H": 0.25, "O": -0.96, "N": -0.66, "Cl": -0.16}, "charges_of_unlike_sites_e": {"C1": 0.03, "C2": 0.38, "C3": 0.05, "C4": 0.61, "C5": 0.68, "H1": 0.13, "H2": 0.12, "H3": 0.11, "H4": 0.63, "O1": -1.14, "O2": -0.79}, "mean_basin_volumes_Å3": {"C": 9.6, "H": 4.6, "O": 14.6, "N": 14.2, "Cl": 28.3}}, "structure": {"cell": {"a": 9.203, "b": 4.965, "c": 13.536, "beta": 116.32}, "sites": [["C", "4e", 0.0139, 0.1072, 0.1624], ["C", "4e", 0.0634, 0.6272, 0.6326], ["C", "4e", 0.1577, 0.6024, 0.3858], ["C", "4e", 0.2015, 0.1351, 0.9419], ["C", "4e", 0.2138, 0.7485, 0.6511], ["H", "4e", 0.0928, 0.2625, 0.2136], ["H", "4e", 0.2095, 0.5544, 0.1154], ["H", "4e", 0.2383, 0.7529, 0.3806], ["H", "4e", 0.4669, 0.1776, 0.271], ["O", "4e", 0.0719, 0.2215, 0.4324], ["O", "4e", 0.3572, 0.0984, 0.2511], ["N", "4e", 0.3571, 0.6494, 0.705], ["Cl", "4e", 0.3843, 0.225, 0.5193]], "relaxed_in": "r²SCAN+rVV10", "starting_structure": "a measured one from the Crystallography Open Database"}, "ground_state": {"method": "r²SCAN+rVV10", "program": "our DFT code", "energy_above_hull_meV_per_atom": 490, "magnetic_order": "none"}, "notes_on_the_results": {"notes": ["The remaining notes are on the crystal's structure and ground state.", "Its volume ends 8% smaller than in the measured structure from which it began. The calculation leaves out thermal and zero-point expansion.", "Another structure of this formula, in space group P2_1/c too, made of separate C₅H₄O₂NCl molecules whose atoms are bonded differently, lies 214 meV per atom below the crystal."]}, "run_times": {"this_property": ["Our DFT code, r²SCAN+rVV10 single point with Bader charges (52 atoms, 80 k-points): 46 s on 16 vCPUs (Intel Xeon)."]}}